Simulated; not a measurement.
{"formula": "SbAs2P", "space_group": "Pm", "property": "phonon spectrum", "method": {"name": "harmonic phonons by finite displacements in r²SCAN+rVV10", "program": "The DFT code for the forces and phonopy 4.13 for the dynamical matrices, with our own scripts for the force constants, their interpolation and the sums", "known_error": "In our tests on crystals that r²SCAN makes metals without moments, the entropy at 298 K was typically 2% from the measured one and at worst 13% too low (13 crystals), the highest optical frequency at Γ, without any longitudinal shift, typically 4% and at worst 14% (14), and the zone's boundary wasn't tested. Those tests had phonopy's usual interpolation, and not this one, which hasn't been tested against measurement. It's least sure for the softest sound waves, which it can make too stiff or too soft, and so for the displacements, above all in layers, chains or molecules."}, "notes": ["The force constants are from frozen waves at 8 distinct wavevectors, on a superlattice that is at least 7 Å across.", "The electrons are smeared by 0.15 eV, which weakens any anomaly that comes from the Fermi surface.", "The sums over the modes are given whether or not the crystal survives to each temperature, and leave out anharmonicity, thermal expansion and the electrons' part.", "The k-points can move a metal's low modes far: in our tests a denser mesh raised one by half in one metal, and made a large imaginary one real in another.", "An instability that the Fermi surface causes between the calculated wavevectors could be missed, as could a weak one to a uniform strain.", "The Debye temperature is that of a Debye spectrum with the same mean frequency, and can lie far from the usual one, which rests on the sound waves.", "Wavevectors q are in the reciprocal axes of the conventional cell.", "The values leave out spin–orbit coupling."], "caution": "Some of these results are doubtful; see the notes after them.", "values": {"has_imaginary_modes": false, "highest_frequency_cm-1": 330, "optical_frequencies_at_gamma_cm-1": [54, 59, 140, 183, 187, 234, 272, 298, 320], "frequencies_at_zone_boundary_cm-1": {"q = (1/2, 0, 0)": [32, 57, 65, 70, 70, 137, 189, 209, 246, 282, 294, 330], "q = (0, 0, 1/2)": [35, 47, 48, 55, 96, 110, 193, 197, 238, 274, 297, 322], "q = (1/2, 0, 1/2)": [53, 54, 63, 74, 98, 112, 203, 213, 246, 282, 296, 329], "q = (1/2, 1/2, 1/2)": [67, 69, 82, 86, 105, 127, 187, 193, 196, 267, 304, 304], "q = (1/2, 1/2, 0)": [74, 78, 78, 81, 84, 119, 184, 192, 192, 264, 301, 307], "q = (0, 1/2, 1/2)": [74, 76, 77, 99, 114, 139, 197, 212, 214, 273, 307, 311], "q = (0, 1/2, 0)": [77, 81, 94, 98, 105, 127, 187, 209, 213, 275, 307, 308]}, "dispersion_cm-1": {"(ζ, 0, 0)": {"ζ = 0": [0, 0, 0, 54, 59, 140, 183, 187, 234, 272, 298, 320], "ζ = 1/8*": [14, 20, 26, 57, 61, 140, 184, 191, 235, 273, 297, 321], "ζ = 1/4*": [25, 38, 47, 63, 65, 139, 187, 199, 239, 277, 296, 325], "ζ = 3/8*": [30, 52, 61, 68, 68, 137, 189, 206, 244, 281, 294, 329], "ζ = 1/2": [32, 57, 65, 70, 70, 137, 189, 209, 246, 282, 294, 330]}, "(0, ζ, 0)": {"ζ = 0": [0, 0, 0, 54, 59, 140, 183, 187, 234, 272, 298, 320], "ζ = 1/8*": [22, 26, 51, 54, 74, 138, 184, 193, 229, 277, 296, 317], "ζ = 1/4*": [46, 49, 61, 90, 98, 133, 185, 203, 219, 286, 292, 312], "ζ = 3/8*": [67, 69, 78, 103, 110, 128, 187, 209, 213, 279, 302, 309], "ζ = 1/2": [77, 81, 94, 98, 105, 127, 187, 209, 213, 275, 307, 308]}, "(0, 0, ζ)": {"ζ = 0": [0, 0, 0, 54, 59, 140, 183, 187, 234, 272, 298, 320], "ζ = 1/8*": [12, 17, 28, 55, 59, 137, 185, 188, 234, 272, 298, 320], "ζ = 1/4*": [22, 32, 46, 58, 63, 130, 190, 190, 236, 273, 298, 321], "ζ = 3/8*": [31, 43, 48, 57, 83, 120, 193, 195, 237, 274, 297, 322], "ζ = 1/2": [35, 47, 48, 55, 96, 110, 193, 197, 238, 274, 297, 322]}}, "density_of_states": {"bin_width_cm-1": 20, "percent_of_modes": [0, 4, 10, 12, 12, 5, 7, 0, 0, 11, 10, 3, 1, 4, 10, 8, 2]}, "mean_frequency_cm-1": 165, "mean_frequency_by_element_cm-1": {"Sb": 109, "As": 148, "P": 257}, "debye_temperature_of_the_mean_frequency_K": 317, "widest_gap_cm-1": 43, "branch_groups": [{"branches": 6, "range_cm-1": [0, 140], "kinetic_energy_percent": {"As": 51, "Sb": 40}}, {"branches": 3, "range_cm-1": [183, 246], "kinetic_energy_percent": {"As": 90}}, {"branches": 3, "range_cm-1": [264, 330], "kinetic_energy_percent": {"P": 81, "Sb": 10}}], "zero_point_energy_meV_per_atom": 30.8, "vibrational_free_energy_meV_per_atom": {"50 K": 30, "100 K": 24, "200 K": 2, "298 K": -30, "600 K": -174, "1000 K": -423}, "vibrational_entropy_J_per_K_mol_atoms": {"50 K": 5.8, "100 K": 14.3, "200 K": 27.5, "298 K": 36.5, "600 K": 53.3, "1000 K": 65.9}, "isochoric_heat_capacity_J_per_K_mol_atoms": {"50 K": 8.9, "100 K": 15.9, "200 K": 21.6, "298 K": 23.3, "600 K": 24.5, "1000 K": 24.8}, "isochoric_specific_heat_at_298_K_J_per_g_K": 0.308, "mean_on_site_force_constant_N_per_m": {"Sb": 125, "As": 120, "P": 134}, "rms_displacement_along_one_axis_at_298_K_Å": {"Sb": 0.115, "As": 0.119, "P": 0.116}, "rms_displacement_along_one_axis_at_0_K_Å": {"Sb": 0.042, "As": 0.047, "P": 0.054}, "rms_displacement_by_axis_at_298_K_Å": {"Sb": {"a": 0.13, "b": 0.1, "c": 0.108}, "As": {"a": 0.148, "b": 0.102, "c": 0.109}, "P": {"a": 0.125, "b": 0.101, "c": 0.114}}}, "structure": {"cell": {"a": 4.388, "b": 3.755, "c": 6.007, "beta": 105.59}, "sites": [["Sb", "1a", 0, 0, 0], ["As", "1a", 0.0346, 0, 0.5583], ["As", "1b", 0.4121, 0.5, 0.5507], ["P", "1b", 0.403, 0.5, 0.1535]], "relaxed_in": "r²SCAN+rVV10", "starting_structure": "a calculated one from the Alexandria database"}, "ground_state": {"method": "r²SCAN+rVV10", "program": "dft", "energy_above_hull_meV_per_atom": 88, "magnetic_order": "none"}, "notes_on_the_results": {"notes": ["For the interpolation, each force constant is shared among its pair's periodic images, with weights that fall as the seventh power of their distance, and the shares are then adjusted to meet Born and Huang's conditions of rotational invariance and zero stress. That leaves the modes at the superlattice's own wavevectors as they were calculated.", "The zone's boundary is listed only where a wave doubles the cell. The softest mode there has 47% of its kinetic energy on As and 44% on Sb, and moves the atoms mostly along c.", "The displacements are rough, since they rest on long waves that slide layers, chains or molecules past one another.", "It's calculated as a metal, without LO–TO splitting, so if the real crystal has a gap, the top of each band of modes may be too low.", "The dispersion's lines are in the reciprocal axes of the conventional cell, and run from Γ up to the wave that doubles the primitive cell. A point with * is interpolated, which is least sure for the lowest branches, and can make a real mode imaginary, or an imaginary one real. On a superlattice under 10 Å across, a low mode with * can be off by half or more, as one was in our test of HfVGe."]}, "run_times": {"this_property": ["r²SCAN+rVV10 single point, 65 runs: from 18 s (4 atoms, 1,536 k-points) to 78 s (8 atoms, 768 k-points) on 16 vCPUs (Intel Xeon), summing to 45 min.", "phonopy, phonon spectrum and thermal properties from given force constants (4 atoms): 2 s on 4 vCPUs (AMD EPYC).", "phonopy, phonon spectrum and thermal properties from given force constants (4 atoms): 1 s on 1 vCPU (Intel Xeon).", "phonopy, phonon density of states from given force constants (4 atoms): 1 s on 1 vCPU (Intel Xeon).", "phonopy, phonon dispersion from given force constants (4 atoms): 1 s on 1 vCPU (Intel Xeon).", "Together these used 12 vCPU-hours."]}}